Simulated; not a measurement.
{"formula": "MgWO4", "space_group": "P2/c", "property": "point defect", "of": {"defect": "O vacancy", "site": ["O", "4g", 0.284, 0.3926, 0.0633]}, "method": {"name": "HSE06 supercell at one k-point, with the atoms held where r²SCAN left them after a search in PBEsol, and corrected for its size", "program": "VASP 6.6.1, with our DFT code for the band gap and the permittivities, and pydefect 0.10.1 for the correction", "known_error": "Seven anion vacancies' levels were 0.5 eV from measured ones on average."}, "notes": ["In such a compound of W, HSE06's gap may be too wide as well as too narrow, and the levels' depths err with it.", "The remaining notes are on the crystal's structure and ground state.", "In a wide-gap oxide of Ti, V, Nb, Ta, Mo or W, the gap in r²SCAN is typically 0 to 15% below the measured edge of absorption, by our tests."], "caution": "Some of these results are doubtful; see the notes after them.", "values": {"host_band_gap_eV": 4.85, "stable_charges": [2, 1, 0], "further_charges_may_be_stable": true, "transition_levels": [{"charges": "+2/+1", "above_valence_band_eV": 3.14, "below_conduction_band_eV": 1.71}, {"charges": "+1/0", "above_valence_band_eV": 3.6, "below_conduction_band_eV": 1.25}]}, "structure": {"cell": {"a": 4.685, "b": 5.687, "c": 4.923, "beta": 90.5}, "sites": [["Mg", "2e", 0, 0.1713, 0.25], ["W", "2f", 0.5, 0.6827, 0.25], ["O", "4g", 0.243, 0.1229, 0.5995], ["O", "4g", 0.284, 0.3926, 0.0633]], "relaxed_in": "r²SCAN", "starting_structure": "a measured one from the Crystallography Open Database"}, "ground_state": {"method": "r²SCAN", "program": "our DFT code", "energy_above_hull_meV_per_atom": 0, "magnetic_order": "none"}, "notes_on_the_results": {"notes": ["Charges from +2 to 0 were calculated, in a supercell of 96 atoms whose images lie 11.0 Å apart. There, at one mean-value k-point, away from Γ, VASP relaxed seven defect structures with PBEsol, and then, with r²SCAN, the best at each charge that the defect held. A relaxation stops, often at its first step in the second functional, once it is predicted to gain under 4 meV more in the first or 8 meV in the second, and that gain is counted. One that runs out of steps may have up to 50 meV left. The size correction (after Kumagai and Oba) uses a static permittivity of 10.9 to 18.2 by axis. Of two sites it is on the one that is lowest at a charge of +2, by 0.09 eV in PBEsol. Its other charges were started only there, and on another site its levels may differ.", "VASP then ran HSE06 on three of the defect's structures and on the perfect cell, with the atoms held. Those are the states that were stable in r²SCAN or might become so, and the hybrid hasn't tested any other charge. The valence-band top is the perfect cell's highest level, moved by r²SCAN's step from its k-point to the true top, and the gap of 4.8 eV is HSE06's by our DFT code. These values leave out spin–orbit coupling, which narrows the ground state's gap by 0.02 eV.", "As the Fermi level rises through the gap, the defect's charge goes from +2 to +1, then 0. (+2/+1) lies 3.14 eV above the valence-band top and 1.71 eV below the conduction-band bottom. (+1/0) lies 3.60 eV above the valence-band top and 1.25 eV below the conduction-band bottom. No negative state was found to be stable in the gap.", "Counting from the valence-band top, the study from r²SCAN's energies, in the same gap, has (+2/+1) at 3.12 eV; (+1/0) at 3.59 eV.", "At a charge of +2, its 2 nearest W (at first 1.90 to 2.14 Å away) move about 0.25 Å outwards, and its nearest Mg (at first 2.05 Å away) moves about 0.3 Å outwards. At a charge of +1, with one unpaired electron and 74% of the atoms' spin on one W, its 2 nearest W (at first 1.90 to 2.14 Å away) move about 0.15 Å outwards, and its nearest Mg (at first 2.05 Å away) moves about 0.25 Å outwards. At a charge of 0, its 2 nearest W (at first 1.90 to 2.14 Å away) move by under 0.05 Å on average, and its nearest Mg (at first 2.05 Å away) moves about 0.1 Å outwards.", "No run was made at a negative charge, since the search stops where PBEsol shows no level of the defect's own for more electrons, so such a state isn't ruled out.", "The remaining notes are on the crystal's structure and ground state.", "Only estimates put some other structures of this formula higher, so one may still be lower. They rest partly on a stored DFT result in our DFT code's r²SCAN, and partly on a structure that a learned potential relaxed, and DFT didn't."]}, "run_times": {"this_property": ["Our DFT code, r²SCAN single point (12 atoms, 72 k-points): 5 s on 4 vCPUs (AMD EPYC).", "Our DFT code, HSE06 single point with band energies (12 atoms, 48 k-points, bands at 4 k-points): 36 s on 16 vCPUs (AMD EPYC).", "Our DFT code, r²SCAN single point with band energies (12 atoms, 160 k-points, bands at 4 k-points): 8 s on 4 vCPUs (AMD EPYC).", "Our DFT code, r²SCAN DFPT Γ-point phonons, permittivity and Born charges with their ground state (12 atoms, 72 k-points, further k-points of its own for the field's response): 18 s on 16 vCPUs (AMD EPYC).", "pydefect, finite-size charge corrections, 9 runs: 2 to 3 s each on 4 vCPUs, summing to 19 s.", "Its runs, timed or not, include those on the perfect crystal, and the semilocal search for the defect's structures."]}}